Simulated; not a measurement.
{"formula": "MnFeGa", "space_group": "P6_3/mmc", "property": "relaxed structure and formation energy", "method": {"name": "r²SCAN", "program": "dft", "known_error": "On magnetic metals in our tests, it missed measured formation enthalpies by 0.08 eV per atom and volumes by 2% on average. Its competing phases and elements may have used any of our builds. Put on one zero, their energies agreed within 0.13 meV per atom in nine of ten, but about one magnetic run in fifty ended in another state."}, "notes": ["A learned potential took the relaxation's first steps, and DFT finished it. No distortion of lower symmetry was looked for, except any that an order of spins or orbitals brings, so the crystal may be unstable against one.", "The hull is built from a list of measured and predicted phases of these elements, in the same method. Most of those were relaxed by a learned potential and then loosely by DFT, which in a few left the potential's cell as it was.", "In our tests the cohesive energies of 22 transition metals missed by 0.4 eV per atom on average, and a compound carries its elements' errors in proportion.", "The states at the Fermi level are averaged over about 0.1 eV.", "The formation energy is relative to antiferromagnetic δ-Mn (lower in r²SCAN than its usual form), ferromagnetic bcc Fe and α-Ga.", "r²SCAN puts the magnetic metals Cr, Fe and Co too low in energy beside many of their compounds, so one that has been made can seem unstable, most of all where that element is among its competing phases. In our tests, the formation energies of CoSb, Co₂P, Zr₂Co, HfCo₂, FeGe, FeSi and Cr₃Si lay about 0.1 to 0.2 eV per atom above measured ones, but those of Pt's alloys with Cr or Fe (CrPt₃, FePt, FePt₃ and Fe₃Pt) lay about as far below.", "r²SCAN can give a metal moments that are too large, or that the real one lacks, and can choose the wrong order.", "r²SCAN's large moments on Mn made several metals' volumes over 5% too large in our tests."], "caution": "Some of these results are doubtful; see the notes after them.", "values": {"formation_energy_eV_per_atom": -0.146, "energy_above_hull_meV_per_atom": 27, "cohesive_energy_eV_per_atom": 3.72, "band_gap_eV": 0.0, "states_at_fermi_level_per_eV_per_atom": 0.45, "unenhanced_sommerfeld_coefficient_mJ_per_K2_per_mol_of_atoms": 1.07, "density_g_per_cm3": 7.57, "volume_Å3_per_atom": 13.19, "magnetic_order": "ferromagnetic", "kind_of_order_is_decided_in_this_method": true, "net_moment_μB_per_formula_unit": 5.87, "dimensions_of_bonding": 3, "is_polar": false, "nearest_neighbours_Å": {"Mn–Ga": 2.44, "Fe–Fe": 2.55}, "neighbours": {"Mn": "5 Ga (3 at 2.44 and 2 at 2.55 Å) and 6 Fe at 2.76 Å", "Fe": "2 Fe at 2.55 Å, 6 Mn at 2.76 Å and 6 Ga at 2.76 Å", "Ga": "5 Mn (3 at 2.44 and 2 at 2.55 Å) and 6 Fe at 2.76 Å"}, "shortest_distances_of_other_pairs_Å": {"Mn–Mn": 3.53, "Ga–Ga": 3.53}, "lowest_mixture_of_other_formulas": [{"formula": "Fe3Ga", "space_group": "Pm-3m", "share_of_atoms": 0.444, "formation_energy_eV_per_atom": -0.126, "structure_is_from": "the Materials Project"}, {"formula": "MnGa", "space_group": "P4/mmm", "share_of_atoms": 0.333, "formation_energy_eV_per_atom": -0.236, "structure_is_from": "the Materials Project"}, {"formula": "Mn3Ga", "space_group": "I4/mmm", "share_of_atoms": 0.222, "formation_energy_eV_per_atom": -0.172, "structure_is_from": "the Materials Project"}], "energy_above_that_mixture_meV_per_atom": 27}, "structure": {"cell": {"a": 4.234, "c": 5.098}, "sites": [["Mn", "2c", "1/3", "2/3", 0.25], ["Fe", "2a", 0, 0, 0], ["Ga", "2d", "1/3", "2/3", 0.75]], "relaxed_in": "r²SCAN", "before_relaxation": {"source": "a calculated one from the Open Quantum Materials Database", "space_group": "P6_3/mmc", "cell": {"a": 4.196, "c": 5.051}, "sites": [["Mn", "2c", "1/3", "2/3", 0.25], ["Fe", "2a", 0, 0, 0], ["Ga", "2d", "1/3", "2/3", 0.75]]}}, "notes_on_the_results": {"notes": ["Another structure of this formula, one from OQMD in space group Pnma, lies 14 meV per atom below the crystal. That structure has a formation energy of −0.160 eV per atom and 13.2 Å³ per atom, and is listed with 12 atoms in its primitive cell. On its own mesh of k-points, that structure's gap is zero in r²SCAN."]}, "run_times": {"relaxation_and_ground_state": ["The learned potential PET-OMat, first guess at the structure, which DFT may not use (6 atoms): 5 s on 4 vCPUs (AMD EPYC).", "r²SCAN single point, 10 runs (spin-polarised): from 7 s (6 atoms, 180 k-points) to 18 s (12 atoms, 324 k-points, light settings) on 4 vCPUs, summing to 2.0 min.", "r²SCAN single point, 5 runs (spin-polarised): from 4 s (12 atoms, 350 k-points, light settings) to 28 s (24 atoms, 252 k-points, light settings) on 16 vCPUs, summing to 55 s.", "r²SCAN relaxation, 3 runs (spin-polarised): from 8 s (6 atoms, 648 k-points, 6 steps) to 15 s (12 atoms, 240 k-points, 7 steps) on 16 vCPUs, summing to 37 s.", "r²SCAN single point (6 atoms, 567 k-points, spin-polarised, light settings): 33 s on 4 vCPUs (AMD EPYC).", "r²SCAN single point with band energies (6 atoms, 1,440 k-points, bands at 228 k-points, spin-polarised): 5 s on 16 vCPUs (AMD EPYC).", "Together these used 36 vCPU-minutes."]}}